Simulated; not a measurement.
{"formula": "SrRh2Sn2", "space_group": "P4/nmm", "property": "electron–phonon coupling and superconductivity", "method": {"name": "Harmonic phonons and their coupling to the electrons by linear response in r²SCAN, without spin–orbit coupling, and then the isotropic Eliashberg equations, with an assumed μ* of 0.13, the conventional value (arXiv:cond-mat/9604124), which we take at the phonons' root mean square energy", "program": "dft", "known_error": "In our tests on 39 superconductors it gave 0.3 to 5.5 times the measured transition temperature, and typically 1.3 times, on 20 its λ was typically 1.5 times the value inferred from experiment, and a few metals that hardly superconduct, or don't, got transitions of up to 12 K."}, "notes": ["The mesh of phonons stands for a supercell 13 Å wide. The electrons' smearing of 0.4 eV, with which the phonons were calculated, can hide a weak charge-density wave. For the sums over the Fermi surface, the phonons and their coupling were interpolated onto a much denser mesh.", "A transition temperature of zero means that none was found down to 0.1 K.", "Our own script gets the gap at 0 K, which is Δ and not 2Δ, from the isotropic transition by Mitrović's fit, the coherence length from that gap, and the penetration depth from λ and the plasma energy, as means over directions for a crystal without defects."], "caution": "Some of these results are doubtful; see the notes after them.", "values": {"electron_phonon_coupling_lambda": 0.4, "lambda_by_the_element_that_moves": {"Sr": 0.07, "Rh": 0.16, "Sn": 0.17}, "three_lowest_branches_share_of_lambda_percent": 39, "most_strongly_coupled_share_of_the_zone_that_gives_half_of_lambda_percent": 45, "superconducting_temperature_K": 0.16, "superconducting_temperature_at_other_mu_star_K": {"0.10": 0.39, "0.16": 0}, "superconducting_temperature_anisotropic_K": 0.2, "superconducting_temperature_by_mcmillans_formula_K": 0.19, "superconducting_temperature_by_allen_and_dynes_formula_K": 0.19, "superconducting_gap_meV": 0.025, "london_penetration_depth_nm": 64, "coherence_length_nm": 3000, "sommerfeld_coefficient_with_phonon_enhancement_mJ_per_K2_per_mol_of_formula_units": 7.5, "states_of_both_spins_at_fermi_level_per_eV_per_atom": 0.46, "plasma_energy_eV": 3.6, "root_mean_square_fermi_speed_1e6_m_per_s": 0.49, "coupling_weighted_logarithmic_mean_phonon_energy_meV": 9.5, "coupling_weighted_root_mean_square_phonon_energy_meV": 12, "lambda_times_mean_square_phonon_energy_meV2": 61, "phonon_energy_below_which_half_of_lambda_lies_meV": 8.8, "highest_phonon_energy_meV": 26}, "structure": {"origin_choice": 2, "cell": {"a": 4.538, "c": 10.761}, "sites": [["Sr", "2c", 0.25, 0.25, 0.2449], ["Rh", "2a", 0.75, 0.25, 0], ["Rh", "2c", 0.25, 0.25, 0.6299], ["Sn", "2b", 0.75, 0.25, 0.5], ["Sn", "2c", 0.25, 0.25, 0.8752]], "relaxed_in": "r²SCAN", "starting_structure": "a calculated one from the Open Quantum Materials Database"}, "ground_state": {"method": "r²SCAN", "program": "dft", "energy_above_hull_meV_per_atom": 0, "magnetic_order": "none"}, "notes_on_the_results": {"notes": ["The density of states is averaged over much less than 0.1 eV, and a mean over that range differs from it.", "The anisotropic transition temperature is from equations that let the gap vary over the Fermi surface, and follow the density of states away from the Fermi level. At a quarter of that temperature, the middle 90% of the states at the Fermi level have gaps of 0.018 to 0.037 meV, a spread of 67% of their mean. With a transition under 1 K, that spread is unsure, and isn't among the values.", "With an eighth of the points on the mesh for the Fermi surface, λ comes out 1% lower, and the transition within 0.1 K. The full mesh's density of states is within 3% of the converged one. The phonons' own mesh wasn't refined. At q = (0, 0, 0.5), q = (0.5, 0, 0.5) and q = (0.5, 0.5, 0.5) in the reciprocal axes of the cell that is given, where a distortion would double the primitive cell, the phonons are merely interpolated, so an instability there could be missed."]}, "run_times": {"this_property": ["r²SCAN single point, 2 runs (10 atoms): 5 s (75 k-points) and 32 s (384 k-points) on 4 vCPUs.", "r²SCAN relaxation (10 atoms, 192 k-points, 2 steps): 8 s on 16 vCPUs (Intel Xeon).", "r²SCAN DFPT electron–phonon coupling with its ground state, Boltzmann resistivity and Eliashberg equations (10 atoms, 216 k-points, 8-point q-mesh, 4,096-point fine k- and q-mesh): 35 min on 60 vCPUs (Intel Xeon).", "Together these used 35 vCPU-hours."]}}